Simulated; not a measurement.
{"formula": "Cs3KCu2P2", "space_group": "Pm", "property": "relaxed structure and formation energy", "method": {"name": "r²SCAN+rVV10", "program": "dft"}, "notes": ["The hull is built from a list of measured and predicted phases of these elements, in the same method. Most of those were relaxed by a learned potential and then loosely by DFT, which in a few left the potential's cell as it was.", "In our tests the cohesive energies of 22 transition metals missed by 0.4 eV per atom on average, and a compound carries its elements' errors in proportion.", "A label such as Cs1 counts that element's sites, in the structure's order.", "The formation energy is relative to bcc Cs, bcc K, fcc Cu and black P (measured enthalpies usually start from red P or else from white P, which lies higher).", "Our list of phases has no other structure of this formula, so none was compared."], "caution": "Some of these results are doubtful; see the notes after them.", "values": {"formation_energy_eV_per_atom": -0.412, "energy_above_hull_meV_per_atom": 13, "cohesive_energy_eV_per_atom": 2.74, "band_gap_eV": 0.93, "gap_is_direct": false, "least_direct_gap_eV": 1.1, "density_g_per_cm3": 4.27, "volume_Å3_per_atom": 30.46, "magnetic_order": "none", "dimensions_of_bonding": 3, "is_polar": true, "nearest_neighbours_Å": {"Cu–P": 2.22, "K–P": 3.45, "Cs–P": 3.52, "Cs–Cu": 3.53}, "neighbours": {"Cs1": "4 Cu (2 at 3.53 and 2 at 3.73 Å), 5 Cs (4 at 3.65 to 3.81 and 1 at 4.47 Å), 4 P (1 at 3.72, 1 at 3.82 and 2 at 3.94 Å) and 2 K at 3.80 Å [1 more P at 4.53 Å]", "Cs2": "4 P (2 at 3.52, 1 at 3.54 and 1 at 3.55 Å), 4 Cu (2 at 3.59 and 2 at 4.33 Å), 5 Cs (4 at 3.65 to 3.81 and 1 at 4.47 Å) and 2 K at 3.96 Å [CsP₄ tetrahedron, angles 97 to 122°]", "Cs3": "4 Cu (2 at 3.54 and 2 at 3.69 Å), 3 K (1 at 3.54, 1 at 3.88 and 1 at 4.49 Å), 5 P at 3.75 to 4.33 Å and 4 Cs (2 at 3.77 and 2 at 3.80 Å) [2 more P at 4.90 Å]", "K": "4 P (2 at 3.45, 1 at 3.59 and 1 at 3.66 Å), 2 Cu at 3.47 Å and 7 Cs (6 at 3.54 to 3.96 and 1 at 4.49 Å)", "Cu": "2 P at 2.22 Å (175° apart), 2 Cu at 2.96 and 3.08 Å, 1 K at 3.47 Å and 5 Cs at 3.53 to 3.73 Å", "P1 and P2": "2 Cu at 2.22 Å (84 to 88° apart), 2 K at 3.45 to 3.66 Å and 6 Cs at 3.52 to 3.94 Å"}, "lowest_mixture_of_other_formulas": [{"formula": "Cs2CuP", "space_group": "Cmcm", "share_of_atoms": 0.75, "formation_energy_eV_per_atom": -0.424, "structure_is_by_analogy": true}, {"formula": "K2CuP", "space_group": "Cmcm", "share_of_atoms": 0.25, "formation_energy_eV_per_atom": -0.432, "structure_is_from": "the Materials Project"}], "energy_above_that_mixture_meV_per_atom": 13}, "structure": {"cell": {"a": 6.188, "b": 6.039, "c": 6.971, "beta": 110.73}, "sites": [["Cs", "1a", 0, 0, 0], ["Cs", "1a", 0.3566, 0, 0.6801], ["Cs", "1b", 0.1039, 0.5, 0.3447], ["K", "1b", 0.7621, 0.5, 0.6584], ["Cu", "2c", 0.5543, 0.2451, 0.1825], ["P", "1a", 0.752, 0, 0.4148], ["P", "1b", 0.3843, 0.5, 0.9474]], "relaxed_in": "r²SCAN+rVV10", "before_relaxation": {"source": "a calculated one from the Open Quantum Materials Database", "space_group": "Pm", "cell": {"a": 6.55, "b": 6.188, "c": 6.613, "beta": 109.59}, "sites": [["Cs", "1a", 0, 0, 0], ["Cs", "1a", 0.3456, 0, 0.6675], ["Cs", "1b", 0.0475, 0.5, 0.3681], ["K", "1b", 0.7064, 0.5, 0.6941], ["Cu", "2c", 0.5286, 0.249, 0.1914], ["P", "1a", 0.7425, 0, 0.4097], ["P", "1b", 0.3306, 0.5, 0.9633]]}}, "notes_on_the_results": {"notes": ["DFT reaches this structure both by itself and after a learned potential has taken the relaxation's first steps. No distortion of lower symmetry was looked for, except any that an order of spins or orbitals brings, so the crystal may be unstable against one.", "The crystal's relaxation moved far from the starting structure.", "No moments survive from a start with parallel spins.", "The band gap is indirect, from Γ to the zone-boundary point k = (0, 0, 0.5). The least direct gap lies at the zone-boundary point k = (0, 0, 0.5). Here k is in the reciprocal axes of the conventional cell.", "At its size, the gap in r²SCAN+rVV10 is typically 20 to 40% too narrow, by our tests, and can be under half the real one."], "on_the_method": {"known_error": "On compounds with a large volume per atom in our tests, it missed measured formation enthalpies by 0.06 eV per atom and volumes by 1.7% on average. Its competing phases and elements may have used any of our builds. Put on one zero, their energies agreed within 0.13 meV per atom in nine of ten, but about one magnetic run in fifty ended in another state."}}, "run_times": {"relaxation_and_ground_state": ["The learned potential PET-MAD, first guess at the structure, which DFT may not use (8 atoms): 12 s on 4 vCPUs (AMD EPYC).", "r²SCAN+rVV10 single point, 3 runs (8 atoms): from 21 s (36 k-points, spin-polarised) to 32 s (160 k-points) on 4 vCPUs (Intel Xeon), summing to 82 s.", "r²SCAN+rVV10 relaxation, 3 runs (8 atoms): from 19 s (36 k-points, 2 steps) to 25 s (36 k-points, 5 steps) on 4 vCPUs (Intel Xeon), summing to 65 s.", "r²SCAN+rVV10 single point with band energies (8 atoms, 36 k-points, bands at 114 k-points): 12 s on 16 vCPUs (Intel Xeon).", "r²SCAN+rVV10 single point with band energies (8 atoms, 36 k-points, bands at 21 k-points): 16 s on 4 vCPUs (Intel Xeon).", "Together these used 15 vCPU-minutes."]}}